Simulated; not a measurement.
{"formula": "Sr2Fe2O5", "space_group": "Ima2", "property": "surface energy and band edges", "of": {"face": "(1 1 0)", "termination": "half a plane of Fe, with SrO at 0.48 Å beneath it as cut"}, "method": {"name": "r²SCAN+U (U = 2.5 eV on Fe) on a slab, with HSE06 for the band edges that are marked so", "program": "dft", "known_error": "Magnets with a gap are untested, and on ten faces of other crystals ionisation energies were on average 0.8 eV too low in r²SCAN and 0.4 eV off in HSE06, and up to 1.7 and 1.1 too low. No slab in those tests had a U."}, "notes": ["The slab was started in the crystal's magnetic order, and no other was tried at the face.", "The band edges are the crystal's own, and leave out the face's states in the gap.", "The moments are sizes, for each element's outermost atoms, however deep those lie. Each is within a sphere whose radius is about 0.4 of its atom's shortest bond, so a change in that bond at the face changes the value by that alone.", "The cut leaves half of one plane on each side, and a face that ends in a whole plane can have very different values.", "The cut breaks 17.5 Sr–O (2.51 to 2.64 Å) and 6.6 Fe–O (1.99 to 2.18 Å) bonds per nm², for the two new faces together.", "With a U, the d or f electrons at a face may have several states, and no other was sought.", "The slab is bare and stoichiometric. A learned potential (PET-OMat) chose its cut and starting positions, from which r²SCAN+U relaxed it, with its middle held. A reconstruction may have been missed.", "The remaining notes are on the crystal's structure and ground state.", "In our tests on oxides, the gap in r²SCAN with a U missed measured ones by 0.5 eV on average, and was about as often too wide as too narrow.", "r²SCAN+U can choose the wrong magnetic order, or give one to a crystal that really has none."], "structure": {"cell": {"a": 15.473, "b": 5.708, "c": 5.543}, "sites": [["Sr", "8c", 0.1087, 0.017, 0], ["Fe", "4a", 0, 0, 0.4953], ["Fe", "4b", 0.25, 0.5683, 0.0356], ["O", "4b", 0.25, 0.6408, 0.3698], ["O", "8c", 0.0086, 0.7474, 0.2468], ["O", "8c", 0.1397, 0.0514, 0.4808]], "relaxed_in": "r²SCAN+U (U = 2.5 eV on Fe)", "starting_structure": "a calculated one from the Materials Project", "slab": {"atoms": 108, "thickness_A": 16.1, "surface_cell": {"a": 5.54, "b": 16.49, "gamma": 90.0}}}, "values": {"surface_energy_J_per_m2": 1.2, "ionisation_energy_eV": 4.18, "electron_affinity_eV": 1.9, "ionisation_energy_hse06_eV": 4.79, "electron_affinity_hse06_eV": 1.53, "gap_at_face_eV": 1.09, "empty_surface_states_below_conduction_bottom_eV": 1.19, "tensile_surface_stress_averaged_over_directions_N_per_m": -0.2, "outer_atoms_move_out_from_slab_middle_A": {"Fe": -0.51}, "moment_within_spheres_of_topmost_atoms_μB": {"Fe": 3.06}, "their_moment_within_spheres_in_the_crystal_μB": {"Fe": 3.89}}, "ground_state": {"method": "r²SCAN+U", "program": "dft", "energy_above_hull_meV_per_atom": 0, "magnetic_order": "antiferromagnetic"}, "run_times": {"this_property": ["The learned potential PET-OMat, first guess at the structure, which DFT may not use (36 atoms): 13 s on 4 vCPUs (AMD EPYC).", "The learned potential PET-OMat, screening and relaxations of candidate slabs, 5 runs: from 1.9 min (at most 96 atoms, 1 face) to 9.8 min (at most 200 atoms, 7 faces) on 16 vCPUs (AMD EPYC), summing to 19 min.", "r²SCAN+U single point, 22 runs (spin-polarised): from 27 s (36 atoms, 32 k-points) to 35 min (108 atoms, 40 k-points, cell with vacuum) on 16 vCPUs, summing to 2.9 h.", "r²SCAN+U single point, 2 runs (108 atoms, 40 k-points, spin-polarised, cell with vacuum): 25 to 34 min each on 32 vCPUs (AMD EPYC).", "r²SCAN+U relaxation in a fixed cell, 8 runs (spin-polarised, cell with vacuum): from 73 s (72 atoms, 3 k-points, 6 steps) to 30 min (108 atoms, 8 k-points, 11 steps) on 16 vCPUs (AMD EPYC), summing to 70 min.", "HSE06 single point with band energies (36 atoms, 18 k-points, bands at 3 k-points, spin-polarised): 85 s on 32 vCPUs (AMD EPYC).", "r²SCAN+U single point with band energies, 2 runs (spin-polarised): 22 s (36 atoms, 18 k-points, bands at 1 k-point) and 13 min (108 atoms, 8 k-points, bands at 22 k-points, cell with vacuum) on 16 vCPUs (AMD EPYC).", "HSE06 single point, 2 runs (72 atoms, spin-polarised, cell with vacuum): 5.7 min (3 k-points) and 26 min (8 k-points) on 16 vCPUs (AMD EPYC).", "HSE06 single point (36 atoms, 16 k-points, spin-polarised, cell with vacuum): 2.7 h on 16 vCPUs (AMD EPYC).", "Together these used 158 vCPU-hours.", "These runs were for 5 cuts of its faces together."]}}